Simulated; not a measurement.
{"formula": "AgMgF3", "space_group": "Pm-3m", "property": "effective masses", "method": {"name": "r²SCAN without spin–orbit coupling or phonons, as the bare bands' conductivity masses, averaged over each edge's carriers at 300 K", "program": "The DFT code and BoltzTraP2 26.3.1", "known_error": "We have no test on bands as narrow as its holes', whose masses depend strongly on the functional, and whose real carriers often hop as small polarons, while in our tests the electrons' masses of 12 semiconductors were 8% off HSE06's."}, "notes": ["The distance to the next band is the least at one k-point, among the states within 0.1 eV of the edge.", "Spin–orbit coupling splits a degenerate valence top, and in our tests on nine cubic crystals made the holes' density-of-states mass 1.8 times lighter.", "The remaining notes are on the crystal's structure and ground state.", "r²SCAN puts Cu's and Ag's filled d levels too high, so such a compound's gap is typically 1 to 2 eV too narrow, and can close."], "structure": {"cell": {"a": 3.911}, "sites": [["Ag", "1a", 0, 0, 0], ["Mg", "1b", 0.5, 0.5, 0.5], ["F", "3c", 0, 0.5, 0.5]], "relaxed_in": "r²SCAN", "starting_structure": "a calculated one from the Alexandria database"}, "values": {"electron_mass_mₑ": 0.48, "electron_density_of_states_mass_mₑ": 0.47, "effective_density_of_conduction_states_at_300_K_per_cm3": 8.2e+18, "conduction_bottom_at": "Γ", "distance_to_the_next_conduction_band_eV": "over 5", "hole_mass_mₑ": 4.3, "hole_density_of_states_mass_mₑ": 29, "effective_density_of_valence_states_at_300_K_per_cm3": 3.8e+21, "valence_top_at": "M", "distance_to_the_next_valence_band_eV": 0.0}, "ground_state": {"method": "r²SCAN", "program": "dft", "energy_above_hull_meV_per_atom": 15, "magnetic_order": "none"}, "notes_on_the_results": {"notes": ["Electrons, whose edge lies at Γ: 0.48 mₑ in all directions. Their density-of-states mass, with all bands and valleys, is 0.47 mₑ. At the edge's own wavevector, the next band lies 9.89 eV higher. Among the states within 0.1 eV of the edge, that vertical distance falls to about 9.56 eV.", "Two bands meet at the valence top, to within 5 meV.", "The remaining notes are on the crystal's structure and ground state.", "The crystal lies 15 meV per atom above another structure of this formula, one from the Materials Project in space group R-3c."]}, "run_times": {"this_property": ["r²SCAN single point with band energies, 7 runs (5 atoms, 128 k-points): from 5 s (bands at 44 k-points) to 9 s (bands at 320 k-points) on 4 vCPUs (AMD EPYC), summing to 48 s.", "BoltzTraP2, band interpolation and Boltzmann transport (5 atoms, 6 bands, 490 irreducible k-points): 29 s on 4 vCPUs (AMD EPYC).", "Together these used 5.1 vCPU-minutes."]}}